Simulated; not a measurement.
{"formula": "Rb2LiSb", "space_group": "Cmcm", "property": "electric field gradients and quadrupole couplings", "method": {"name": "r²SCAN+rVV10", "program": "dft", "known_error": "In our tests on 74 crystals, 83 quadrupole couplings of various elements lay typically 10% from the measured ones, and within 25% four times in five, though small ones can be far off."}, "notes": ["The gradients are for atoms at rest. Vzz is the tensor's principal value of largest size. A coupling is the size of eQVzz/h, for the isotope's tabulated quadrupole moment Q (Stone, IAEA, INDC(NDS)-0833, 2021).", "Spin–orbit coupling is left out, which can move the gradients at and beside Sb. In our tests it moved some heavy elements' by next to nothing, and Bi's in Bi₂Se₃ by over half.", "The remaining notes are on the crystal's structure and ground state.", "The gap in r²SCAN+rVV10 is typically 20 to 30% too narrow, by our tests."], "structure": {"cell": {"a": 10.976, "b": 8.736, "c": 6.449}, "sites": [["Rb", "8g", 0.1672, 0.366, 0.25], ["Li", "4a", 0, 0, 0], ["Sb", "4c", 0, 0.7555, 0.25]], "relaxed_in": "r²SCAN+rVV10", "starting_structure": "a calculated one, made by putting other elements into a structure from the Materials Project or the Crystallography Open Database and relaxing it with the learned potential PET-OMat"}, "values": {"sites": {"Rb": {"Vzz_1e21_V_per_m2": -2.86, "asymmetry": 0.71, "isotope": "87Rb", "quadrupole_coupling_size_MHz": 9.24, "highest_NQR_line_MHz": 5.0}, "Li": {"Vzz_1e21_V_per_m2": -0.37, "asymmetry": 0.03, "isotope": "7Li", "quadrupole_coupling_size_MHz": 0.361, "highest_NQR_line_MHz": 0.181}, "Sb": {"Vzz_1e21_V_per_m2": 2.74, "asymmetry": 0.24, "Vzz_axis": "along a", "isotope": "121Sb", "quadrupole_coupling_size_MHz": 36.0, "highest_NQR_line_MHz": 10.7}}}, "ground_state": {"method": "r²SCAN+rVV10", "program": "dft", "energy_above_hull_meV_per_atom": 1, "magnetic_order": "none"}, "notes_on_the_results": {"notes": ["By Löwdin's projections, Sb's p orbital along the axis of Vzz holds 1.61 electrons, and the two across it 1.59 each on average. These counts move charge from anions to cations, so they compare only between sites with like neighbours, and to about 0.03 electron. In our tests an imbalance of under 0.2 electron followed the gradient poorly."]}, "run_times": {"this_property": ["r²SCAN+rVV10 single point with electric field gradients (8 atoms, 144 k-points): 21 s on 4 vCPUs (Intel Xeon).", "r²SCAN+rVV10 single point (8 atoms, 144 k-points): 24 s on 4 vCPUs (Intel Xeon).", "Together these used 3.0 vCPU-minutes."]}}